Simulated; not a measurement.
{"formula": "Ba2Au4AlSi3", "space_group": "P-4m2", "property": "relaxed structure and formation energy", "method": {"name": "r²SCAN", "program": "our DFT code", "known_error": "On alloys and other crystals with few anions or none in our tests, it missed measured formation enthalpies by 0.05 eV per atom and volumes by 1.5% on average. Its competing phases and elements may have used any of our builds. Put on one zero, their energies agreed within 0.13 meV per atom in nine of ten, but about one magnetic run in fifty ended in another state."}, "notes": ["A learned potential took the relaxation's first steps, and DFT finished it. No distortion of lower symmetry was looked for, except any that an order of spins or orbitals brings, so the crystal may be unstable against one.", "The values with spin–orbit coupling rest on a further run, with no atom moved. All the others leave it out. In our tests on six compounds, our DFT code and VASP differed by 0.01 eV per atom on average in the coupling's effect on the formation energy.", "The hull is built from a list of measured and predicted phases of these elements, in the same method. Most of those were relaxed by a learned potential and then loosely by DFT, which in a few left the potential's cell as it was.", "In our tests the cohesive energies of 22 transition metals missed by 0.4 eV per atom on average, and a compound carries its elements' errors in proportion.", "The states at the Fermi level are averaged over about 0.1 eV.", "A label such as Au1 counts that element's sites, in the structure's order.", "The formation energy is relative to bcc Ba, fcc Au, fcc Al and diamond Si.", "Our list of phases has no other structure of this formula, so none was compared."], "values": {"formation_energy_eV_per_atom": -0.523, "energy_above_hull_meV_per_atom": 66, "cohesive_energy_eV_per_atom": 4.06, "band_gap_eV": 0.0, "states_at_fermi_level_per_eV_per_atom": 0.38, "unenhanced_sommerfeld_coefficient_mJ_per_K2_per_mol_of_atoms": 0.9, "density_g_per_cm3": 9.06, "volume_Å3_per_atom": 21.5, "magnetic_order": "none", "formation_energy_with_spin_orbit_eV_per_atom": -0.549, "band_gap_with_spin_orbit_eV": 0.0, "states_at_fermi_level_with_spin_orbit_per_eV_per_atom": 0.38, "dimensions_of_bonding": 3, "is_polar": false, "nearest_neighbours_Å": {"Au–Al": 2.61, "Au–Si": 2.61, "Ba–Si": 3.43}, "neighbours": {"Ba": "6 Si (4 at 3.43 and 2 at 3.50 Å), 8 Au (4 at 3.45 and 4 at 3.47 Å) and 2 Al at 3.50 Å [1 more Si at 3.95 Å]", "Au1 and Au2": "4 Si at 2.62 Å, 4 Au at 3.18 Å and 4 Ba at 3.45 Å", "Au3": "2 Al at 2.61 Å, 3 Si (2 at 2.61 and 1 at 2.65 Å) and 4 Ba at 3.47 Å", "Al": "4 Au at 2.61 Å, 4 Si at 3.18 Å and 4 Ba at 3.50 Å", "Si1": "4 Au at 2.61 Å, 4 Al at 3.18 Å and 4 Ba at 3.50 Å", "Si2": "5 Au (4 at 2.62 and 1 at 2.65 Å) and 4 Ba at 3.43 Å [1 more Ba at 3.95 Å]"}, "lowest_mixture_of_other_formulas": [{"formula": "BaAu3Si", "space_group": "P4/nmm", "share_of_atoms": 0.335, "formation_energy_eV_per_atom": -0.612, "structure_is_from": "OQMD"}, {"formula": "BaAu3Al2", "space_group": "Pnma", "share_of_atoms": 0.3, "formation_energy_eV_per_atom": -0.714, "structure_is_by_analogy": true}, {"formula": "Ba4Au3Si20", "space_group": "Pm-3n", "share_of_atoms": 0.209, "formation_energy_eV_per_atom": -0.325, "structure_is_from": "the Materials Project"}, {"formula": "Ba2AuSi3", "space_group": "Fddd", "share_of_atoms": 0.156, "formation_energy_eV_per_atom": -0.658, "structure_is_by_analogy": true}], "energy_above_that_mixture_meV_per_atom": 66}, "structure": {"cell": {"a": 4.504, "c": 10.599}, "sites": [["Ba", "2g", 0, 0.5, 0.2467], ["Au", "1a", 0, 0, 0], ["Au", "1b", 0.5, 0.5, 0], ["Au", "2g", 0, 0.5, 0.6237], ["Al", "1c", 0.5, 0.5, 0.5], ["Si", "1d", 0, 0, 0.5], ["Si", "2g", 0, 0.5, 0.8739]], "relaxed_in": "r²SCAN", "before_relaxation": {"source": "a calculated one from the Alexandria database", "space_group": "P-4m2", "cell": {"a": 4.53, "c": 10.739}, "sites": [["Ba", "2g", 0, 0.5, 0.2468], ["Au", "1a", 0, 0, 0], ["Au", "1b", 0.5, 0.5, 0], ["Au", "2g", 0, 0.5, 0.6252], ["Al", "1c", 0.5, 0.5, 0.5], ["Si", "1d", 0, 0, 0.5], ["Si", "2g", 0, 0.5, 0.8741]]}}, "notes_on_the_results": {"notes": ["No lower state came from starting with parallel or opposed spins."]}, "run_times": {"relaxation_and_ground_state": ["The learned potential PET-MAD, first guess at the structure, which DFT may not use (10 atoms): 15 s on 4 vCPUs (AMD EPYC).", "Our DFT code, r²SCAN single point, 10 runs: from 11 s (10 atoms, 75 k-points, spin-polarised) to 49 s (20 atoms, 72 k-points, spin-polarised, light settings) on 4 vCPUs (AMD EPYC), summing to 4.2 min.", "Our DFT code, r²SCAN single point (20 atoms, 72 k-points, spin-polarised, light settings): 24 s on 16 vCPUs (AMD EPYC).", "Our DFT code, r²SCAN relaxation (10 atoms, 192 k-points, 4 steps): 9 s on 16 vCPUs (AMD EPYC).", "Our DFT code, r²SCAN single point with band energies (10 atoms, 216 k-points, bands at 121 k-points): 15 s on 16 vCPUs (AMD EPYC).", "Our DFT code, r²SCAN single point with density of states (10 atoms, 147 k-points, 1,176-point k-mesh for the density of states): 11 s on 16 vCPUs (AMD EPYC).", "Our DFT code, r²SCAN+SOC single point with density of states (10 atoms, 147 k-points, 1,176-point k-mesh for the density of states): 34 s on 16 vCPUs (AMD EPYC).", "Together these used 43 vCPU-minutes."]}}